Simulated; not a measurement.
{"formula": "Pb4O(PO4)2", "space_group": "P2_1/c", "property": "band gap under pressure", "method": {"name": "r²SCAN, from cells of slightly less and more volume with the shape and atoms relaxed, at 0 K", "program": "dft", "known_error": "In our tests of r²SCAN on nine mostly stiff crystals without moments, the gap's dE/d ln V was on average 1.0 eV from the measured one and its dE/dP 7 meV per GPa, though a soft crystal's error per GPa can be many times that."}, "notes": ["The slopes leave out spin–orbit coupling, which can change them.", "The remaining notes are on the crystal's structure and ground state.", "The gap in r²SCAN is typically 20 to 30% too narrow, by our tests.", "With spin–orbit coupling a gap in r²SCAN is usually too narrow, so it needn't be nearer the real one than the gap without."], "caution": "Some of these results are doubtful; see the notes after them.", "values": {"gap_slope_with_pressure_meV_per_GPa": 7.7, "gap_slope_with_log_volume_eV": -0.25, "least_direct_gap_slope_with_log_volume_eV": null, "hydrostatic_bulk_modulus_GPa": 32.2}, "structure": {"cell": {"a": 9.498, "b": 7.172, "c": 14.604, "beta": 104.48}, "sites": [["Pb", "4e", 0.0355, 0.1998, 0.3516], ["Pb", "4e", 0.2827, 0.5138, 0.6123], ["Pb", "4e", 0.3144, 0.5027, 0.0849], ["Pb", "4e", 0.3263, 0.7281, 0.3315], ["P", "4e", 0.0324, 0.7065, 0.4028], ["P", "4e", 0.3689, 0.2338, 0.8136], ["O", "4e", 0.0279, 0.005, 0.11], ["O", "4e", 0.0669, 0.7254, 0.8089], ["O", "4e", 0.0801, 0.1684, 0.5702], ["O", "4e", 0.1805, 0.7149, 0.4762], ["O", "4e", 0.2322, 0.7111, 0.1735], ["O", "4e", 0.2544, 0.1016, 0.838], ["O", "4e", 0.2932, 0.0779, 0.2811], ["O", "4e", 0.4277, 0.1438, 0.7336], ["O", "4e", 0.5009, 0.7409, 0.0999]], "relaxed_in": "r²SCAN", "starting_structure": "a measured one from the Crystallography Open Database"}, "ground_state": {"method": "r²SCAN", "program": "dft", "energy_above_hull_meV_per_atom": 0, "band_gap_eV": 3.71, "band_gap_with_spin_orbit_eV": 3.46, "magnetic_order": "none"}, "notes_on_the_results": {"notes": ["With 2% less and more volume (steps of 0.02 in ln V), and the shape and atoms relaxed, the pressure changes by +0.70 and −0.59 GPa, which is a bulk modulus of 32.2 GPa. Each 1% of volume changes a by 0.24%, b by 0.25% and c by 0.51%, and the angles too.", "The r²SCAN gap changes by +7 meV when squeezed and by −3 meV when stretched, so dE/d ln V is −0.25 eV and dE/dP is 7.7 meV per GPa. The two sides differ, so that slope is rough.", "The least direct gap changes by +15 meV when squeezed and by −7 meV when stretched. Those make no single slope. The squeezed side alone gives a dE/d ln V of −0.76 eV and the stretched side −0.34, and neither counts as a result.", "A slope of under 1 eV in the volume is within the method's error, so even its sign is unsure.", "The remaining notes are on the crystal's structure and ground state.", "The ground state's band edges weren't searched for again with spin–orbit coupling, so its gap with that may be too wide."]}, "run_times": {"this_property": ["r²SCAN relaxation in a fixed cell, 7 runs (60 atoms, 50 k-points): from 28 s (1 step) to 4.0 min (7 steps) on 16 vCPUs (Intel Xeon), summing to 17 min.", "r²SCAN single point with band energies, 3 runs (60 atoms, 12 k-points, bands at 35 k-points): 23 to 61 s each on 16 vCPUs (Intel Xeon), summing to 2.1 min.", "Together these used 5.1 vCPU-hours."]}}